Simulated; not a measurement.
{"formula": "CoGe2F6", "space_group": "C2/c", "property": "orbital make-up of the electronic states", "method": {"name": "r²SCAN+U (U = 2.3 eV on Co), with Löwdin's projections of the states", "program": "our DFT code", "known_error": "In our tests on eleven compounds of Cr to Ni, VASP's U, which acts on other orbitals than our DFT code's, gave the d states 1 to 9 points more of the valence edge, in one made the lowest empty state another band's, and moved the d states' centre up by up to 0.4 eV and the anion's p down by up to 0.6 in the five where those were compared, while another choice of orbitals often changes a share by 10 to 60% of itself."}, "notes": ["Our DFT code projects the states on free atoms' orbitals, made orthogonal by Löwdin's method, and our own script averages over energy, so counts and shares are approximate.", "A shell's centre is the mean energy of the middle 80% of its filled states, over all its element's atoms, and its marks are the means around their 10% and 90% points. Its count includes its share of the bonds, so a formally empty shell has one too.", "What a shell has below the lowest energy that is counted, as in the 2s bands of N, O and F, is left out, so its count can be short.", "Energies are from the valence-band top, and states are counted down to −12 eV, or −17 for Ge 4s. A shell may have gaps between its marks, so its centre is a mean and needn't be a level. Weight in a distant band can pull a mark far out, and the centre too.", "The U lowers the filled states of the shell that it acts on and raises the empty ones, so these figures depend on its size.", "The shares of the highest filled and the lowest empty state are means over any states that are degenerate with them. Those within 0.3 eV can differ, since a flatter band nearby can outweigh that state.", "The rest of the states lies in shells that aren't named, such as most elements' outer s, or in no orbital, as between the atoms. Most metals' empty p shells aren't projected on, so their neighbours' counts and shares take in part of that weight.", "The remaining notes are on the crystal's structure and ground state.", "In our tests on five chlorides and bromides, the gap in r²SCAN with a U was up to 1.5 eV too narrow. We have tested no fluoride, whose gap may be several eV too narrow.", "r²SCAN+U can choose the wrong magnetic order, or give one to a crystal that really has none."], "caution": "The crystal's structure or ground state is in some doubt; see the notes after the results.", "values": {"filled_shells": {"Co 3d": {"electrons_per_atom": 7.1, "centre_eV": -2.22, "lower_mark_eV": -5.3, "upper_mark_eV": -0.2}, "Ge 4s": {"electrons_per_atom": 1.7, "centre_eV": -3.83, "lower_mark_eV": -8.0, "upper_mark_eV": -0.2}, "Ge 4p": {"electrons_per_atom": 0.9, "centre_eV": -3.56, "lower_mark_eV": -5.6, "upper_mark_eV": -0.3}, "F 2p": {"electrons_per_atom": 5.6, "centre_eV": -4.01, "lower_mark_eV": -6.2, "upper_mark_eV": -2.1}}, "shares_within_0.3_eV_of_the_valence_band_top_percent": {"Co 3d": 44, "F 2p": 26, "Ge 4s": 20, "Ge 4p": 9, "the rest": 1}, "shares_within_0.3_eV_of_the_conduction_band_bottom_percent": {"Co 3d": 96, "F 2p": 2, "Ge 4p": 1, "the rest": 1}, "shares_of_the_highest_filled_state_percent": {"Co 3d": 46, "F 2p": 26, "Ge 4s": 19, "Ge 4p": 8, "the rest": 1}, "shares_of_the_lowest_empty_state_percent": {"Co 3d": 97, "Ge 4p": 1, "F 2p": 1, "the rest": 1}, "other_spins_edge_below_the_valence_band_top_eV": 0.02, "other_spins_edge_above_the_conduction_band_bottom_eV": 0.73, "top_and_bottom_have_opposite_spins": false}, "structure": {"cell": {"a": 9.169, "b": 11.004, "c": 5.476, "beta": 105.49}, "sites": [["Co", "4e", 0, 0.0704, 0.25], ["Ge", "8f", 0.1526, 0.3711, 0.141], ["F", "8f", 0.1074, 0.3701, 0.4518], ["F", "8f", 0.1188, 0.0658, 0.6206], ["F", "8f", 0.1381, 0.2007, 0.1487]], "relaxed_in": "r²SCAN+U (U = 2.3 eV on Co)", "starting_structure": "a calculated one from the Alexandria database"}, "ground_state": {"method": "r²SCAN+U", "program": "our DFT code", "energy_above_hull_meV_per_atom": 113, "magnetic_order": "ferromagnetic", "kind_of_order_is_decided_in_this_method": false}, "notes_on_the_results": {"notes": ["The remaining notes are on the crystal's structure and ground state.", "The magnetic order is undecided, since the lowest states are too close to rank with confidence.", "The electrons with a U may settle in several states, and this is the lowest that a search found in this cell."]}, "run_times": {"this_property": ["Our DFT code, r²SCAN+U single point with density of states (18 atoms, 80 k-points, 704-point k-mesh for the density of states, spin-polarised): 70 s on 16 vCPUs (AMD EPYC)."]}}